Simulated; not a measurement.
{"formula": "PbTa3S6", "space_group": "P6_3/mcm", "property": "plasma frequency and Fermi velocity", "method": {"name": "r²SCAN", "program": "The DFT code and BoltzTraP2 26.3.1", "known_error": "In our tests on 28 metals, its plasma frequencies missed the measured ones by 13% in the median and were mostly too high, most of all in the magnets Fe and FeSn, at 1.7 and 2.6 times the measured."}, "notes": ["BoltzTraP2 interpolated the bands from 280 irreducible k-points. The sums over the Fermi surface are at 300 K, without spin–orbit coupling. The plasma frequency is Drude's, unscreened. All electrons are taken to have one mean free path λ, which isn't calculated. Correlations that make electrons heavier are left out."], "values": {"plasma_frequency_eV": 2.28, "rms_fermi_velocity_1e5_m_per_s": 4.08, "resistivity_times_mean_free_path_1e-16_ohm_m2": 38.6, "lowest_plasma_frequency_eV": 0.6, "highest_plasma_frequency_eV": 2.76, "resistivity_times_mean_free_path_along_best_axis_1e-16_ohm_m2": 26.4, "resistivity_times_mean_free_path_along_worst_axis_1e-16_ohm_m2": 549}, "structure": {"cell": {"a": 5.805, "c": 14.949}, "sites": [["Pb", "2b", 0, 0, 0], ["Ta", "2a", 0, 0, 0.25], ["Ta", "4c", "1/3", "2/3", 0.25], ["S", "12k", 0.3361, 0, 0.1466]], "relaxed_in": "r²SCAN", "starting_structure": "a calculated one from the Materials Project"}, "ground_state": {"method": "r²SCAN", "program": "dft", "energy_above_hull_meV_per_atom": 0, "magnetic_order": "none"}, "notes_on_the_results": {"notes": ["The plasma frequency is 2.76 eV in the ab plane and 0.60 along c, with a root mean square of 2.28. On their own k-mesh, these sums have 0.26 states per eV and atom at the Fermi level.", "The resistivity times λ is 26.4 × 10⁻¹⁶ Ω m² in the ab plane and 549 along c, with a harmonic mean of 38.6."]}, "run_times": {"this_property": ["r²SCAN single point with band energies, 4 runs (20 atoms, 147 k-points): from 12 s (bands at 30 k-points) to 79 s (bands at 320 k-points) on 16 vCPUs, summing to 2.8 min.", "r²SCAN single point with band energies (20 atoms, 147 k-points, bands at 57 k-points): 23 s on 4 vCPUs (Intel Xeon 6975P-C).", "r²SCAN single point with band energies, 2 runs (20 atoms, 147 k-points, bands at 320 k-points): 4 s each on one H100 GPU.", "BoltzTraP2, band interpolation and Boltzmann transport, 4 runs (20 atoms, 6 bands): from 3 s (30 irreducible k-points) to 3 s (280 irreducible k-points) on 4 vCPUs (AMD EPYC), summing to 12 s.", "Together these used 46 vCPU-minutes and 7 s of an H100."]}}